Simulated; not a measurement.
{"formula": "La2CuAg", "space_group": "Amm2", "property": "Bader charges", "method": {"name": "r²SCAN, with Bader's analysis of the density", "program": "our DFT code", "known_error": "In our tests on over 100 crystals, our DFT code's and VASP's mean charges of an element differed by 0.01 e in the median, and by about 0.3 e at most, in perchlorates, where our DFT code's match a calculation with all the electrons."}, "notes": ["A Bader charge is not an oxidation state: in a salt it's usually smaller, and in an alloy it also counts how the atoms share the space.", "Our own script averages the atoms' charges, and gives any maximum of the density on a bond between two like atoms of a non-metal or metalloid to those atoms.", "Electrons between the atoms, as in an electride, count as an atom's unless the density has a maximum there."], "caution": "The crystal's structure or ground state is in some doubt; see the notes after the results.", "structure": {"cell": {"a": 4.75, "b": 4.083, "c": 11.141}, "sites": [["La", "2a", 0, 0, 0], ["La", "2b", 0.5, 0, 0.2826], ["Cu", "2a", 0, 0, 0.7103], ["Ag", "2b", 0.5, 0, 0.573]], "relaxed_in": "r²SCAN", "starting_structure": "a calculated one from the Alexandria database"}, "values": {"mean_charges_e": {"La": 1.19, "Cu": -1.11, "Ag": -1.27}, "mean_basin_volumes_Å3": {"La": 26.9, "Cu": 25.4, "Ag": 28.8}}, "ground_state": {"method": "r²SCAN", "program": "our DFT code", "energy_above_hull_meV_per_atom": 33, "magnetic_order": "ferromagnetic", "kind_of_order_is_decided_in_this_method": false}, "notes_on_the_results": {"notes": ["The remaining notes are on the crystal's structure and ground state.", "The crystal's relaxation began in space group Pm with 4 atoms in the primitive cell, and ended within 0.03 Å of the higher symmetry of space group Amm2.", "Another structure of this formula, one from OQMD in space group Pmc2_1, lies 16 meV per atom below the crystal.", "The magnetic order is undecided, since a rougher run with opposed spins, which are slight within the atomic spheres, ended near or below parallel spins and wasn't followed up. DFT often gives a metal weak moments that the real one lacks, so this one's may not be real."]}, "run_times": {"this_property": ["Our DFT code, r²SCAN single point with Bader charges (4 atoms, 1,920 k-points, spin-polarised): 45 s on 16 vCPUs (AMD EPYC)."]}}